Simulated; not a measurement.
{"material": "amorphous Ti₀.₆Be₀.₄O₁.₆ on monolayer WS₂", "family": "amorphous insulators on monolayer channels", "design": {"channel": "WS2", "host": "Ti", "guest": "Be", "share": 0.4, "nitrogen": 0}, "what": "one periodic stack of amorphous Ti₀.₆Be₀.₄O₁.₆ and monolayer WS₂, with two interfaces", "formula": "Be20Ti30W12H8O84S24", "method": "A stack is periodic, with one perfect trigonal prismatic sheet of 12 formula units between the two faces of a film of the insulator. The film was melted and quenched alone by the learned potential PET-MAD, with every mass set to 25 u, and four hydrogens on each face, which extra anions balance (two H₂O in an oxide). Restraints kept it within 21 Å, the anions apart, and each hydrogen on an anion near its face. That potential, with D3's dispersion, laid the sheet on the film and set the stack's height. Then r²SCAN+rVV10 relaxed its atoms for up to about eight steps at Γ, and r²SCAN at one other k-point lined up the sheet and the film's middle by the potentials at their atoms. The insulator's edges are medians over 6 cells of the glass alone, which PET-MAD quenched and r²SCAN relaxed. They are from PBE0 with 1/ε∞ of exact exchange, in one snapshot of PET-MAD's zero-point and 300 K vibrations. The sheet is cut from the 2H crystal, as r²SCAN+rVV10 relaxes that. Its edges are the free sheet's in HSE06, each moved as spin–orbit coupling moves r²SCAN's. The code is our DFT code, but for the crystal, the spin–orbit shifts and the glass's ε∞, which are VASP's.", "check_against_measurements": {"summary": "This method failed its check, against 20 barriers for holes by photoemission on MoS₂ and WS₂ of one or more layers. A change of insulator was 1.31 eV off (root mean square), where 0.5 was allowed and predicting no change gives 1.28. The values were 1.0 eV off, and the worst, one each of TiO₂ and ZnO, 2.5 eV. Three changes of channel on silica were 0.95 eV off, against 0.57. Six conduction edges by internal photoemission were from 0.4 eV too low to 1.4 eV too high. These figures are from before hydrogen was tethered to the anions in the melt. The channel's gap, which the barrier for electrons subtracts, is unchecked, as are the density, the permittivity and the bonds.", "properties": {}}, "caveats": ["The barriers rest on the dipoles of the film's faces, which the potential and the assumed amount of hydrogen set, and the standard errors leave that out. The potential feels no long-range field, and nothing keeps a film unpolarised. So a stack's barriers are for the film's middle, between faces whose own can differ by 2 eV. An insulator that is grown on a sheet may meet it quite differently, and its screening of the sheet's gap isn't included.", "A stack has a gap if r²SCAN gives it over 0.3 eV at its one k-point. The others are averaged in, and the mean is unsound if they are the majority.", "By our own rule, a cell is partly crystallised if its cations' strongest Bragg peak is over half a perfect crystal's. Glassy ones have 0.15 to 0.4 of it, and some lie between.", "The hybrid's gaps of these glasses can miss those of real films by about 2 eV either way. Silica's is 9.9 eV against a measured 8.9 (Afanas'ev and Stesmans, 2000).", "The quick quench leaves defects in some films, such as molecules of water, or silicon with under four anions."], "this_stack": {"electron_barrier_ev": 0.353, "hole_barrier_ev": 2.609, "r2scan_gap_at_one_k_point_ev": 1.691}, "mean_of_all_stacks": {"electron_barrier_ev": 0.59, "hole_barrier_ev": 2.372, "percent_with_a_gap": 100.0}, "partly_crystallised": false, "strongest_bragg_peak_of_the_cations": 0.279, "closest_pair_across_without_hydrogen": {"atoms": "S–O", "angstrom": 2.74}, "hydrogens_on_no_anion": 0, "oxygens_with_two_or_more_hydrogens": 1, "quench_ps": 15.0, "structure_from_learned_potential": {"lattice_angstrom": [[10.97, 0.0, 0.0], [-5.485, 9.5, 0.0], [0.0, 0.0, 23.989]], "sites_fractional": [["W", 0.1453, 0.6643, 0.0623], ["S", 0.8117, 0.3308, 0.9964], ["S", 0.8124, 0.33, 0.1271], ["W", 0.3119, 0.9967, 0.062], ["S", 0.9785, 0.6642, 0.9972], ["S", 0.9787, 0.6642, 0.1278], ["W", 0.1449, 0.1636, 0.0618], ["S", 0.8123, 0.8296, 0.9973], ["S", 0.8111, 0.831, 0.1267], ["W", 0.3114, 0.4972, 0.0626], ["S", 0.979, 0.1639, 0.9963], ["S", 0.9776, 0.165, 0.1256], ["W", 0.4774, 0.8296, 0.0615], ["S", 0.1469, 0.4984, 0.9969], ["S", 0.1448, 0.4975, 0.1274], ["W", 0.4794, 0.3302, 0.0624], ["S", 0.1448, 0.9967, 0.9971], ["S", 0.1451, 0.9979, 0.1272], ["W", 0.6448, 0.6631, 0.0621], ["S", 0.3125, 0.331, 0.9973], ["S", 0.3118, 0.33, 0.1268], ["W", 0.8121, 0.9973, 0.0613], ["S", 0.4769, 0.6614, 0.9978], ["S", 0.4789, 0.6647, 0.1274], ["W", 0.6452, 0.1645, 0.0619], ["S", 0.3118, 0.8301, 0.9965], ["S", 0.3127, 0.8308, 0.1273], ["W", 0.8122, 0.4973, 0.0623], ["S", 0.4786, 0.1638, 0.997], ["S", 0.4788, 0.163, 0.1274], ["W", 0.9787, 0.8303, 0.0625], ["S", 0.6454, 0.4972, 0.9972], ["S", 0.6459, 0.4979, 0.1275], ["W", 0.979, 0.3315, 0.0614], ["S", 0.6448, 0.9982, 0.9971], ["S", 0.6447, 0.9964, 0.1255], ["O", 0.6046, 0.3893, 0.3843], ["O", 0.899, 0.3582, 0.8062], ["O", 0.4779, 0.9272, 0.8404], ["O", 0.8412, 0.895, 0.8257], ["O", 0.4482, 0.2093, 0.8251], ["O", 0.7514, 0.1569, 0.5036], ["O", 0.7559, 0.8295, 0.3988], ["Ti", 0.5155, 0.7102, 0.3149], ["Be", 0.1786, 0.7222, 0.5859], ["O", 0.4478, 0.3705, 0.4752], ["Ti", 0.0979, 0.353, 0.5606], ["O", 0.2782, 0.9466, 0.7591], ["Ti", 0.5294, 0.624, 0.7519], ["Ti", 0.3047, 0.0709, 0.5725], ["Be", 0.393, 0.7348, 0.4319], ["Ti", 0.2437, 0.8756, 0.4793], ["O", 0.1756, 0.23, 0.4705], ["O", 0.1669, 0.1301, 0.3055], ["O", 0.0431, 0.4214, 0.5029], ["O", 0.1071, 0.6456, 0.6983], ["Ti", 0.9049, 0.2539, 0.3519], ["O", 0.846, 0.9609, 0.4863], ["Be", 0.6897, 0.2337, 0.5362], ["O", 0.514, 0.7478, 0.7985], ["O", 0.0941, 0.68, 0.469], ["O", 0.4306, 0.7403, 0.4966], ["Ti", 0.5702, 0.4458, 0.5392], ["O", 0.6959, 0.0331, 0.2441], ["Ti", 0.7078, 0.8939, 0.642], ["O", 0.6078, 0.6205, 0.4984], ["O", 0.2669, 0.6485, 0.6019], ["O", 0.4388, 0.2854, 0.5826], ["Ti", 0.5996, 0.1364, 0.6634], ["Be", 0.9821, 0.7313, 0.4555], ["O", 0.0199, 0.6656, 0.5991], ["Ti", 0.0513, 0.0479, 0.4851], ["O", 0.2167, 0.8885, 0.3434], ["O", 0.5112, 0.5369, 0.5985], ["O", 0.8574, 0.3635, 0.4195], ["Ti", 0.803, 0.4589, 0.3615], ["Ti", 0.6949, 0.6132, 0.6464], ["O", 0.3487, 0.1282, 0.3895], ["O", 0.8383, 0.6043, 0.6861], ["O", 0.8407, 0.6641, 0.4144], ["O", 0.952, 0.0195, 0.2297], ["O", 0.4955, 0.0345, 0.304], ["Ti", 0.3767, 0.3554, 0.6431], ["Be", 0.7642, 0.3232, 0.7671], ["O", 0.6366, 0.3263, 0.5047], ["O", 0.9983, 0.3626, 0.6198], ["Be", 0.3887, 0.7758, 0.8148], ["O", 0.154, 0.6855, 0.2637], ["Ti", 0.2021, 0.5265, 0.674], ["O", 0.2363, 0.3916, 0.6295], ["O", 0.0197, 0.5888, 0.3694], ["O", 0.4964, 0.1645, 0.7246], ["O", 0.0869, 0.9274, 0.6861], ["O", 0.6002, 0.8288, 0.5831], ["O", 0.2298, 0.7015, 0.8053], ["Ti", 0.1417, 0.0201, 0.3601], ["O", 0.3844, 0.0394, 0.6386], ["O", 0.9121, 0.0689, 0.6536], ["Ti", 0.4111, 0.0031, 0.3678], ["Be", 0.814, 0.9948, 0.2668], ["Be", 0.5407, 0.9552, 0.2653], ["Ti", 0.4268, 0.6647, 0.5589], ["Ti", 0.927, 0.245, 0.6868], ["Ti", 0.7932, 0.7415, 0.3377], ["Ti", 0.4806, 0.0767, 0.7981], ["O", 0.0113, 0.0444, 0.4048], ["O", 0.957, 0.7166, 0.787], ["Be", 0.8519, 0.7727, 0.7985], ["Be", 0.7973, 0.5841, 0.7524], ["O", 0.3601, 0.4238, 0.3815], ["O", 0.8063, 0.3315, 0.3157], ["Ti", 0.7655, 0.7463, 0.4675], ["Ti", 0.0635, 0.5048, 0.4348], ["O", 0.6689, 0.1663, 0.7963], ["O", 0.2622, 0.5673, 0.4238], ["O", 0.1042, 0.9942, 0.5551], ["Ti", 0.5051, 0.243, 0.4413], ["O", 0.7159, 0.6674, 0.7707], ["O", 0.9234, 0.1443, 0.3012], ["O", 0.8433, 0.6007, 0.3072], ["O", 0.6348, 0.7356, 0.6838], ["Be", 0.8423, 0.0924, 0.5159], ["O", 0.7236, 0.8364, 0.2926], ["Ti", 0.2868, 0.0698, 0.6967], ["Be", 0.8262, 0.1904, 0.8105], ["O", 0.4489, 0.7945, 0.2596], ["Be", 0.7396, 0.1813, 0.4396], ["Be", 0.8976, 0.6547, 0.5637], ["O", 0.0789, 0.3799, 0.721], ["O", 0.7422, 0.5434, 0.5817], ["Ti", 0.5029, 0.3413, 0.7667], ["O", 0.1053, 0.9108, 0.4499], ["O", 0.3619, 0.0873, 0.4991], ["O", 0.3599, 0.5901, 0.7092], ["O", 0.4538, 0.4641, 0.7933], ["O", 0.1502, 0.312, 0.2396], ["O", 0.8048, 0.1084, 0.4021], ["Be", 0.0563, 0.149, 0.2704], ["O", 0.5795, 0.1366, 0.418], ["Be", 0.5117, 0.457, 0.3647], ["O", 0.6554, 0.2042, 0.5976], ["Ti", 0.0581, 0.7186, 0.3147], ["O", 0.359, 0.8657, 0.4277], ["O", 0.8055, 0.0989, 0.8661], ["O", 0.5938, 0.591, 0.3296], ["Ti", 0.016, 0.983, 0.6295], ["Be", 0.8463, 0.9928, 0.4125], ["Be", 0.2902, 0.6799, 0.2715], ["O", 0.9011, 0.7353, 0.5109], ["O", 0.6303, 0.9934, 0.675], ["O", 0.9852, 0.8566, 0.3218], ["O", 0.6241, 0.8211, 0.9074], ["Be", 0.9814, 0.6319, 0.6608], ["O", 0.9907, 0.1624, 0.545], ["O", 0.2582, 0.868, 0.5557], ["Ti", 0.3067, 0.407, 0.4575], ["O", 0.7009, 0.4238, 0.7701], ["O", 0.7802, 0.2762, 0.7007], ["O", 0.8742, 0.1289, 0.7589], ["O", 0.0849, 0.378, 0.3725], ["O", 0.5487, 0.4666, 0.6913], ["Be", 0.2549, 0.4839, 0.3619], ["Ti", 0.6521, 0.9022, 0.8486], ["O", 0.4917, 0.7682, 0.3779], ["O", 0.3098, 0.5651, 0.304], ["O", 0.2239, 0.1432, 0.6315], ["O", 0.8424, 0.819, 0.6188], ["Ti", 0.1356, 0.7555, 0.7627], ["O", 0.33, 0.2522, 0.7172], ["O", 0.2968, 0.4723, 0.5286], ["H", 0.7347, 0.1334, 0.2471], ["H", 0.2154, 0.3176, 0.2109], ["H", 0.9691, 0.9424, 0.226], ["H", 0.2047, 0.3943, 0.2639], ["H", 0.9933, 0.4066, 0.7916], ["H", 0.9073, 0.064, 0.7658], ["H", 0.8005, 0.1412, 0.9006], ["H", 0.9105, 0.9599, 0.8514]]}, "structure_after_r2scan": {"lattice_angstrom": [[10.97, 0.0, 0.0], [-5.485, 9.5, 0.0], [0.0, 0.0, 23.989]], "sites_fractional": [["W", 0.1155, 0.6602, 0.0593], ["S", 0.7818, 0.3273, 0.9935], ["S", 0.782, 0.3265, 0.1247], ["W", 0.2828, 0.9934, 0.0589], ["S", 0.9488, 0.6607, 0.9942], ["S", 0.9491, 0.6593, 0.1253], ["W", 0.1148, 0.1594, 0.0592], ["S", 0.7845, 0.8265, 0.9949], ["S", 0.7809, 0.8262, 0.1251], ["W", 0.2813, 0.4932, 0.0593], ["S", 0.9483, 0.16, 0.9939], ["S", 0.9479, 0.1612, 0.124], ["W", 0.4479, 0.8257, 0.0585], ["S", 0.1156, 0.494, 0.9936], ["S", 0.1149, 0.4935, 0.1248], ["W", 0.4497, 0.3267, 0.0589], ["S", 0.1147, 0.9925, 0.994], ["S", 0.1175, 0.9941, 0.1247], ["W", 0.6152, 0.6597, 0.0592], ["S", 0.2819, 0.3264, 0.9939], ["S", 0.2827, 0.3263, 0.1239], ["W", 0.7815, 0.9929, 0.0593], ["S", 0.4472, 0.6577, 0.994], ["S", 0.4483, 0.66, 0.1246], ["W", 0.6152, 0.1603, 0.059], ["S", 0.2815, 0.8262, 0.9933], ["S", 0.2827, 0.8269, 0.1245], ["W", 0.7822, 0.4937, 0.0594], ["S", 0.4491, 0.1602, 0.9933], ["S", 0.449, 0.1599, 0.1245], ["W", 0.9493, 0.8265, 0.0603], ["S", 0.6159, 0.4938, 0.9936], ["S", 0.6154, 0.4933, 0.1247], ["W", 0.9486, 0.3275, 0.0589], ["S", 0.6152, 0.9942, 0.9938], ["S", 0.6132, 0.9921, 0.1236], ["O", 0.61, 0.39, 0.3845], ["O", 0.9091, 0.3579, 0.8072], ["O", 0.4834, 0.9263, 0.84], ["O", 0.85, 0.8925, 0.8263], ["O", 0.4569, 0.2095, 0.8255], ["O", 0.7579, 0.1599, 0.5053], ["O", 0.7642, 0.8325, 0.3996], ["Ti", 0.5204, 0.7116, 0.3157], ["Be", 0.1864, 0.7221, 0.5861], ["O", 0.4569, 0.3753, 0.4752], ["Ti", 0.1065, 0.3538, 0.5616], ["O", 0.2898, 0.9456, 0.7585], ["Ti", 0.5383, 0.6233, 0.7525], ["Ti", 0.3145, 0.072, 0.5731], ["Be", 0.399, 0.7369, 0.4324], ["Ti", 0.2485, 0.8751, 0.4801], ["O", 0.1861, 0.2329, 0.4736], ["O", 0.1716, 0.1315, 0.3059], ["O", 0.054, 0.4222, 0.5032], ["O", 0.116, 0.6452, 0.6978], ["Ti", 0.9103, 0.2534, 0.3531], ["O", 0.8514, 0.963, 0.4871], ["Be", 0.699, 0.24, 0.5373], ["O", 0.5226, 0.7502, 0.7967], ["O", 0.099, 0.6808, 0.4708], ["O", 0.4356, 0.7437, 0.4978], ["Ti", 0.5765, 0.4479, 0.5396], ["O", 0.7013, 0.0335, 0.2435], ["Ti", 0.7194, 0.8947, 0.6422], ["O", 0.6138, 0.6249, 0.5], ["O", 0.2743, 0.648, 0.6022], ["O", 0.4458, 0.287, 0.583], ["Ti", 0.612, 0.1419, 0.664], ["Be", 0.9886, 0.7341, 0.4566], ["O", 0.0276, 0.6663, 0.599], ["Ti", 0.0576, 0.0509, 0.4864], ["O", 0.2235, 0.8922, 0.3438], ["O", 0.5186, 0.5367, 0.5998], ["O", 0.8643, 0.3671, 0.4212], ["Ti", 0.8083, 0.4599, 0.3628], ["Ti", 0.7026, 0.6134, 0.6473], ["O", 0.3546, 0.1307, 0.3904], ["O", 0.8464, 0.6023, 0.6861], ["O", 0.847, 0.6644, 0.4161], ["O", 0.9558, 0.0216, 0.2296], ["O", 0.5035, 0.037, 0.3051], ["Ti", 0.3847, 0.3558, 0.6441], ["Be", 0.7742, 0.3237, 0.7684], ["O", 0.6427, 0.3284, 0.5054], ["O", 0.0063, 0.3615, 0.6209], ["Be", 0.3974, 0.7759, 0.8146], ["O", 0.1598, 0.6864, 0.2656], ["Ti", 0.2104, 0.5262, 0.6746], ["O", 0.2436, 0.391, 0.6299], ["O", 0.0278, 0.5923, 0.3706], ["O", 0.5069, 0.1659, 0.7253], ["O", 0.098, 0.9272, 0.6868], ["O", 0.6118, 0.8273, 0.5833], ["O", 0.2384, 0.6996, 0.8044], ["Ti", 0.1481, 0.0225, 0.3607], ["O", 0.3976, 0.0435, 0.6388], ["O", 0.9236, 0.0692, 0.6547], ["Ti", 0.4172, 0.0051, 0.3684], ["Be", 0.8177, 0.994, 0.2665], ["Be", 0.5468, 0.9574, 0.2651], ["Ti", 0.4357, 0.6659, 0.5591], ["Ti", 0.9357, 0.2439, 0.6882], ["Ti", 0.7981, 0.743, 0.3384], ["Ti", 0.4895, 0.0766, 0.7987], ["O", 0.0193, 0.0486, 0.4068], ["O", 0.966, 0.7146, 0.7867], ["Be", 0.861, 0.771, 0.7991], ["Be", 0.8076, 0.5842, 0.7525], ["O", 0.3659, 0.4235, 0.3822], ["O", 0.8149, 0.3335, 0.3172], ["Ti", 0.7723, 0.7484, 0.4681], ["Ti", 0.0681, 0.505, 0.4352], ["O", 0.6779, 0.1669, 0.7969], ["O", 0.2702, 0.5696, 0.4246], ["O", 0.1138, 0.9975, 0.5555], ["Ti", 0.5092, 0.2435, 0.4421], ["O", 0.7258, 0.6669, 0.77], ["O", 0.9263, 0.1403, 0.3037], ["O", 0.8496, 0.6025, 0.309], ["O", 0.6434, 0.7362, 0.684], ["Be", 0.8473, 0.0932, 0.5173], ["O", 0.7278, 0.8365, 0.2931], ["Ti", 0.2976, 0.0705, 0.6972], ["Be", 0.8346, 0.1903, 0.8121], ["O", 0.4542, 0.7968, 0.2611], ["Be", 0.7443, 0.1818, 0.4412], ["Be", 0.9057, 0.6598, 0.5646], ["O", 0.0891, 0.3796, 0.7217], ["O", 0.75, 0.5472, 0.5816], ["Ti", 0.5131, 0.3421, 0.7678], ["O", 0.1123, 0.912, 0.4504], ["O", 0.3699, 0.0893, 0.4995], ["O", 0.3691, 0.5863, 0.709], ["O", 0.4641, 0.4652, 0.7946], ["O", 0.1469, 0.3125, 0.2413], ["O", 0.8109, 0.1103, 0.4043], ["Be", 0.0594, 0.1492, 0.2709], ["O", 0.5858, 0.1385, 0.4192], ["Be", 0.5174, 0.4572, 0.3651], ["O", 0.6692, 0.2171, 0.5992], ["Ti", 0.0637, 0.7208, 0.3157], ["O", 0.3636, 0.8661, 0.4279], ["O", 0.81, 0.0963, 0.8665], ["O", 0.5989, 0.5926, 0.3311], ["Ti", 0.0271, 0.9839, 0.6302], ["Be", 0.8531, 0.995, 0.4144], ["Be", 0.2964, 0.6811, 0.2727], ["O", 0.9094, 0.7416, 0.512], ["O", 0.6447, 0.9991, 0.673], ["O", 0.9903, 0.8587, 0.3241], ["O", 0.6229, 0.8166, 0.9062], ["Be", 0.9894, 0.6307, 0.6608], ["O", 0.9961, 0.1624, 0.5459], ["O", 0.2666, 0.8694, 0.5568], ["Ti", 0.3136, 0.4105, 0.4582], ["O", 0.7108, 0.4242, 0.771], ["O", 0.7913, 0.2785, 0.7023], ["O", 0.882, 0.1278, 0.7602], ["O", 0.091, 0.379, 0.3744], ["O", 0.5569, 0.4658, 0.6922], ["Be", 0.2613, 0.4852, 0.3632], ["Ti", 0.6591, 0.9025, 0.8485], ["O", 0.5002, 0.771, 0.3792], ["O", 0.3157, 0.5668, 0.3056], ["O", 0.2343, 0.1436, 0.6326], ["O", 0.8532, 0.8193, 0.6198], ["Ti", 0.1451, 0.7553, 0.7625], ["O", 0.3383, 0.2509, 0.7186], ["O", 0.3072, 0.4751, 0.5297], ["H", 0.7415, 0.1343, 0.2443], ["H", 0.2048, 0.32, 0.2093], ["H", 0.9741, 0.9459, 0.2235], ["H", 0.2061, 0.3945, 0.265], ["H", 0.0037, 0.4052, 0.7926], ["H", 0.9122, 0.0608, 0.7679], ["H", 0.8363, 0.1341, 0.9037], ["H", 0.9198, 0.9556, 0.8524]]}, "definitions": "The barrier for holes is the channel's valence edge less the insulator's, and that for electrons is the insulator's conduction edge less the channel's. By our own rule, the glass's valence edge passes over one filled level for every 20 anions, which in oxides usually puts it 0.2 to 0.7 eV under the highest, and with nitrogen can put it further. Its conduction edge passes over up to as many empty levels that are spread over fewer than ten atoms.", "run_times": ["r²SCAN and HSE06 on the channel in our DFT code, 2 runs (3 to 12 atoms): 22 to 28 s each on 16 vCPUs (AMD EPYC, Intel Xeon).", "melt, quench and vibrations of the glass with PET-MAD, 6 runs (117 atoms): 2,431 to 4,009 s each on 4 vCPUs (AMD EPYC).", "r²SCAN relaxation of the glass in our DFT code, 6 runs (117 atoms): 171 to 417 s each on 16 vCPUs (AMD EPYC).", "levels of the glass in our DFT code, once with HSE06 and twice with dielectric-dependent PBE0, 6 runs (117 atoms): 434 to 1,098 s each on 16 vCPUs (AMD EPYC, Intel Xeon).", "melt and quench of the film with PET-MAD, 16 runs (142 atoms): 2,211 to 3,028 s each on 4 vCPUs (AMD EPYC).", "relaxation of the sheet on the film with PET-MAD and D3, 16 runs (178 atoms): 366 to 1,260 s each on 4 vCPUs (AMD EPYC, Intel Xeon).", "r²SCAN+rVV10 relaxation of the stack in our DFT code, 16 runs (178 atoms): 61 to 103 s each on 16 vCPUs (AMD EPYC, Intel Xeon)."]}